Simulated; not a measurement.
{"formula": "Cs2ZnSiS4", "space_group": "Fddd", "property": "band gap", "method": {"name": "HSE06, without phonons or spin–orbit coupling, but for the values that name the coupling", "program": "dft", "known_error": "In our tests on crystals other than halides to which it gave 4 to 6 eV, HSE06 missed 14 measured band gaps by 0.4 eV on average, nearly always too narrow, and 28 edges of absorption by as much, either way."}, "notes": ["HSE06's band edges were sought on its k-mesh, at points where the ground state's bands lie at or near their edges, and where its own levels pointed to a narrower gap. So a place that symmetry doesn't fix is usually taken from those bands, and is only rough.", "Coordinates of k are in the reciprocal axes of the conventional cell."], "caution": "The crystal's structure or ground state is in some doubt; see the notes after the results.", "values": {"band_gap_eV": 4.45, "gap_type": "indirect", "valence_top_at": "near k = (0.54, 0, 0.04)", "conduction_bottom_at": "Γ", "least_direct_gap_eV": 4.52, "least_direct_gap_at": "near k = (0.62, 0, 0)", "band_gap_with_spin_orbit_eV": 4.45}, "structure": {"origin_choice": 2, "cell": {"a": 5.788, "b": 13.348, "c": 24.354}, "sites": [["Cs", "16g", 0.125, 0.125, 0.3012], ["Zn", "8a", 0.125, 0.125, 0.125], ["Si", "8b", 0.125, 0.125, 0.625], ["S", "32h", 0.0994, 0.285, 0.8257]], "relaxed_in": "r²SCAN+rVV10", "starting_structure": "a calculated one from the Alexandria database"}, "ground_state": {"method": "r²SCAN+rVV10", "program": "dft", "energy_above_hull_meV_per_atom": 10, "band_gap_eV": 3.7, "magnetic_order": "none"}, "notes_on_the_results": {"notes": ["Spin–orbit coupling doesn't change the gap in r²SCAN on this structure, and so is taken not to change HSE06's.", "The remaining notes are on the crystal's structure and ground state.", "The crystal lies 10 meV per atom above another structure of this formula, one from our own calculations in space group C2."]}, "run_times": {"this_property": ["HSE06 single point with band energies (16 atoms, 15 k-points, bands at 7 k-points): 30 s on 16 vCPUs (Intel Xeon).", "r²SCAN single point, 2 runs (16 atoms): 6 s (20 k-points) and 10 s (80 k-points) on 4 vCPUs (AMD EPYC).", "r²SCAN single point with band energies, 2 runs (16 atoms, 20 k-points): 6 s (bands at 27 k-points) and 11 s (bands at 64 k-points) on 16 vCPUs (Intel Xeon).", "r²SCAN single point with band energies (16 atoms, 20 k-points, bands at 21 k-points): 11 s on 4 vCPUs (AMD EPYC).", "r²SCAN+SOC single point with band energies (16 atoms, 20 k-points, with a search for the band edges over many further k-points): 19 s on 16 vCPUs (Intel Xeon).", "Together these used 19 vCPU-minutes.", "Of these, the runs added for a study of the band edges with spin–orbit coupling (methods run: r²SCAN, r²SCAN+SOC) used 11 vCPU-minutes.", "A calculation may also rest on runs that weren't added for it."]}}